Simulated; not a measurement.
{"step": "AlFI* → AlI* + F*", "face": "IrAl(110)", "about": "Part of a network of reactions for the thermal atomic layer deposition of IrAl on itself. The slab was cut from the crystal at rev-vdW-DF2's lattice (a = 3.006 Å), and is 6.5 Å thick, with its lowest 50% of atoms held and Al and Ir outermost. In rev-vdW-DF2 it had the lowest surface energy, by only 1 to 3%, of 8 endings of 5 low-index faces that aren't polar, each in its smallest cell, at chemical potentials midway between those of the film's equilibria with its two neighbouring solids. In rev-vdW-DF2's tests of this slab with Cl, CO and an adatom, a finer k-mesh than the energies' moved an energy of adsorption by up to 0.04 eV (2.2%), a wider cell (where the site was the same) by 0.02 eV (1.0%), and more held layers by 0.08 eV (4.1%), where the percentages are of those energies' mean size.", "method": "Plane-wave PAW DFT in our DFT code. rev-vdW-DF2 made the structures and vibrations, from starts that learned potentials proposed, and r²SCAN+rVV10, optB88-vdW and RPBE are single points on those structures. optB88-vdW is close kin to rev-vdW-DF2, so their agreement shows little, and RPBE has no dispersion, so it binds large fragments too weakly. A star marks what is adsorbed. Each fragment is alone in its cell on a clean face, where a film that grows is crowded and rough. Energies are electronic, with no zero-point energy unless they say so. The slab is Al32Ir32, with its lowest 32 atoms held, in a cell of 1.02 nm² by 25 Å, with a dipole correction. Its k-mesh is 2×2 shifted for structures and 3×3 for energies, which are extrapolated from a Gaussian smearing of 0.2 eV. Each energy had a search for lower electronic states. rev-vdW-DF2's also tested for a magnet, and the other methods have spin only where it found one. Wavenumbers are with the slab held still, so by the reduced mass the stretch of a bond to one of its atoms is too low, by up to about half where that atom is much the lighter. Reactants and products are each at their lowest found, and apart, from runs that aren't among those timed here. Atoms count as bonded within 1.22 times the sum of their covalent radii plus 0.1 Å, and hollows of different stacking aren't told apart.", "search": "The learned potential PET-MAD began 18 scans and 40 guesses with the bonds half made, and refined the lowest, which it also tried at 24 other places. Another learned potential climbed from 32 copies of the lowest tops. DFT tried 2 of the lowest paths, and a lower one may exist. Moves between sites and conformers are taken to be faster than the step. One calculator jumped between all these structures, which is the likely cause of any warning on its trajectory's energy.", "known_errors": ["Against 15 barriers of small molecules on Ru, Rh, Ir and NiAl, derived from measurements (three are those of functionals that match molecular beams, one of them RPBE), the mean absolute error was 0.41 eV (46% of the mean size) in rev-vdW-DF2, 0.50 (55%) in r²SCAN+rVV10, 0.35 (39%) in optB88-vdW and 0.16 (18%) in RPBE. On average rev-vdW-DF2 put the 7 from the gas 0.56 eV (77%) too low, the 5 splittings on the surface 0.29 eV (31%) too low and the 3 recombinations 0.28 eV (22%) too high. In rev-vdW-DF2, 29 differences between them of over 0.2 eV (0.87 on average) were 58% off, and 86% had the right sign. So rev-vdW-DF2 missed our pass mark (0.2 eV and 25%, with differences under 50% off and 85% right in sign). RPBE met it. Trends between faces are barely tested. No measured case had a halogen, a precursor or a large ligand, or was on Mo or a silicide.", "In all 26 whole reactions that were checked against tabulated enthalpies (of metal halides, carbonyls and RuO₄), all four methods put the way from the gaseous precursor to the film too far uphill, by a mean 1.6 to 1.9 eV a molecule (47% to 57% of the mean size). Their spread doesn't show this error, and how it's shared among the steps is unknown.", "A random 162 steps were searched again on PET-MAD alone, about three times as hard and from another seed. In rev-vdW-DF2 its top was over 0.1 eV lower (about 14% of a typical barrier) in 24, and that much higher in 11. Only 10 of the lower ones were converged saddles that lead to the products, and those were at most 0.5 eV lower.", "As a test of the program alone, VASP made r²SCAN+rVV10 single points on the same structures for 1099 steps of smaller fragments without spin. Its barriers differed from our DFT code's by a mean 0.004 eV (0.6% of their mean size), and by at most 0.03."], "outcome": "The top is a saddle that was converged on DFT's forces, with a negative curvature along its mode. DFT relaxations from its two sides gave the structures before and after it. Those could stop at 0.05 eV/Å, so either may be a shelf and no true minimum.", "top_above_the_reactants_eV": {"rev-vdW-DF2": 1.07, "r²SCAN+rVV10": 1.09, "optB88-vdW": 1.02, "RPBE": 1.01, "range": "0.08 eV, 8% of their mean size (0.07 eV without RPBE)"}, "reaction_energy_eV": {"rev-vdW-DF2": 0.9, "r²SCAN+rVV10": 1.0, "optB88-vdW": 0.79, "RPBE": 0.66, "range": "0.34 eV, 41% of their mean size (0.21 eV without RPBE)", "signs": "agree"}, "rates": {"about": "By transition-state theory, at kT/h over the highest in free energy of the top and the two sides, with no tunnelling, diffusion or count of equivalent paths. Where two fragments meet, a constant is per site, and is to be multiplied by both coverages. The adsorbate's atoms vibrate harmonically on a rigid slab, with imaginary modes and those under 50 cm⁻¹ raised to that, which understates the entropy of what is loosely bound.", "°C": [200, 300, 400], "forward": {"rev-vdW-DF2_zero_point_change_to_the_top_eV": -0.02, "rev-vdW-DF2_prefactor_over_the_top_at_300_°C_per_s": "1.3e+12", "log10_rate_constant_per_s": {"rev-vdW-DF2": [0.9, 2.9, 4.3], "r²SCAN+rVV10": [0.7, 2.7, 4.1], "optB88-vdW": [1.5, 3.3, 4.7], "RPBE": [1.5, 3.4, 4.7], "range": [0.8, 0.7, 0.6], "range_without_RPBE": [0.8, 0.6, 0.6]}}, "backward": {"rev-vdW-DF2_zero_point_change_to_the_top_eV": -0.01, "rev-vdW-DF2_prefactor_over_the_top_at_300_°C_per_s": "1.6e+12", "log10_rate_constant_per_s": {"rev-vdW-DF2": [10.5, 10.8, 11.0], "r²SCAN+rVV10": [11.3, 11.5, 11.6], "optB88-vdW": [9.9, 10.3, 10.6], "RPBE": [8.6, 9.2, 9.7], "range": [2.7, 2.3, 1.9], "range_without_RPBE": [1.4, 1.2, 1.0]}}}, "in_rev-vdW-DF2": {"apart": {"AlFI*": "Al to 2 Al and 1 Ir; I to 1 Ir", "AlI*": "Al to 2 Al and 2 Ir", "F*": "F to 1 Al"}, "along_the_path": {"before": {"eV_against_the_top_on_the_structures_mesh": -1.01, "parting_Al1–F2_Å": 1.81, "bonded": "Al to 2 Al and 2 Ir; F to 1 Al"}, "top": {"eV_against_the_top_on_the_structures_mesh": 0.0, "parting_Al1–F2_Å": 3.13, "bonded": "Al to 2 Al and 2 Ir; F to 2 Al"}, "after": {"eV_against_the_top_on_the_structures_mesh": -0.15, "parting_Al1–F2_Å": 3.62, "bonded": "Al to 2 Al and 2 Ir; F to 1 Al"}}, "at_the_top": {"bonds_to_the_slab_Å": {"Al1–Ir(s)": [2.45, 2.46], "Al1–Al(s)": [2.85, 2.92], "F2–Al(s)": [1.96, 2.12]}, "own_bonds_Å": {"Al1–I3": 2.48}, "bader_charge_e": 0.22, "bader_charges_e": {"Al1": 1.8, "F2": -0.89, "I3": -0.69}, "work_function_eV": {"clean": 5.22, "with_it": 5.31}, "d_band_centre_of_the_bonded_atoms_when_clean_eV": -1.69, "largest_move_of_a_slab_atom_Å": 0.21, "wavenumbers_cm-1": "26i 17 23 105 168 180 190 312 461", "structure_Å": "Al1 0.00 0.00 1.78; F2 3.05 -0.55 1.32; I3 -0.07 0.12 4.25; Al(s) -1.76 1.20 -0.11; Al(s) 1.87 -1.35 -0.02; Ir(s) -0.78 -1.30 -0.15; Ir(s) 0.87 1.18 -0.19; Al(s) 3.48 1.12 0.07"}}, "run_times": ["a search for a fragment's poses with the learned potential PET-MAD (67 atoms): 366 s on 16 vCPUs (Intel Xeon).", "a search for a step's saddles with the learned potential PET-MAD (67 atoms): 694 s on 16 vCPUs (AMD EPYC).", "rev-vdW-DF2 search for a saddle and its ends in our DFT code, with the learned potential PET-MAD choosing the steps, 2 runs (67 atoms): 454 to 611 s each on 16 vCPUs (AMD EPYC, Intel Xeon).", "rev-vdW-DF2 relaxation of a slab in our DFT code (64 atoms): 18 s on 16 vCPUs (AMD EPYC).", "rev-vdW-DF2 single point on a slab in our DFT code, with a search for lower electronic states, 3 runs (64 to 67 atoms): 13 to 203 s each on 16 vCPUs (AMD EPYC).", "r²SCAN+rVV10 single point on a slab in our DFT code, with a search for lower electronic states, 2 runs (64 to 67 atoms): 79 to 113 s each on 16 vCPUs (AMD EPYC).", "optB88-vdW single point on a slab in our DFT code, with a search for lower electronic states, 2 runs (64 to 67 atoms): 30 to 54 s each on 16 vCPUs (AMD EPYC, Intel Xeon).", "RPBE single point on a slab in our DFT code, with a search for lower electronic states, 2 runs (64 to 67 atoms): 19 to 29 s each on 16 vCPUs (AMD EPYC).", "searches for saddles and their ends with a learned potential, and not DFT (67 atoms): 17 s on one shared H100.", "rev-vdW-DF2 force constants of an adsorbate by finite differences in our DFT code (67 atoms): 214 s on 16 vCPUs (AMD EPYC)."]}